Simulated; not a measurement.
{"formula": "Ag3SbSe2S2", "space_group": "C2", "property": "point defect", "of": {"defect": "Er on Ag's site", "site": ["Ag", "2a", 0, 0, 0]}, "method": {"name": "HSE06 supercell at one k-point, with the atoms held where r²SCAN+rVV10 left them after a search in PBEsol, and corrected for its size, with the 4f electrons of Er held in the core, as many as Er³⁺ has", "program": "VASP 6.6.1, with our DFT code for the band gap and the permittivities, and pydefect 0.10.1 for the correction", "known_error": "This sort of defect wasn't checked systematically, but donors' levels deeper than 0.1 eV were 0.3 eV from measured ones on average, and anion vacancies' 0.5 eV; any level at which the 4f shell of Er gains or loses an electron is missing, and so is any charge that needs one."}, "notes": ["Charges from +2 to 0 were calculated, in a supercell of 48 atoms whose images lie 10.7 Å apart. There, at one mean-value k-point, away from Γ, VASP relaxed 13 defect structures with PBEsol, and then, with r²SCAN+rVV10, the best at each charge that the defect held. A relaxation stops, often at its first step in the second functional, once it is predicted to gain under 4 meV more in the first or 8 meV in the second, and that gain is counted. One that runs out of steps may have up to 50 meV left. The size correction (after Kumagai and Oba) uses a static permittivity of 10.7 to 14.6 by axis. Of two sites it is on the one that is lowest at a charge of +2, by 0.03 eV in PBEsol. Its other charges were started only there, and on another site its levels may differ.", "VASP then ran HSE06 on three of the defect's structures and on the perfect cell, with the atoms held. Those are the states that were stable in r²SCAN or might become so, and the hybrid hasn't tested any other charge. The valence-band top is the perfect cell's highest level, moved by r²SCAN's step from its k-point to the true top, and the gap of 1.1 eV is HSE06's by our DFT code. These values leave out spin–orbit coupling, which hardly changes the ground state's gap.", "The remaining notes are on the crystal's structure and ground state.", "r²SCAN+rVV10 puts Cu's and Ag's filled d levels too high, so such a compound's gap is typically 0.6 to 1.1 eV too narrow, and can close."], "caution": "Some of these results are doubtful; see the notes after them.", "values": {"stable_charges": null, "transition_levels": null}, "structure": {"cell": {"a": 12.639, "b": 5.698, "c": 6.149, "beta": 118.61}, "sites": [["Ag", "2a", 0, 0, 0], ["Ag", "4c", 0.2191, 0.3434, 0.2694], ["Sb", "2b", 0, 0.4438, 0.5], ["Se", "4c", 0.1435, 0.169, 0.8354], ["S", "4c", 0.1099, 0.6717, 0.3511]], "relaxed_in": "r²SCAN+rVV10", "starting_structure": "a calculated one from the Open Quantum Materials Database"}, "ground_state": {"method": "r²SCAN+rVV10", "program": "our DFT code", "energy_above_hull_meV_per_atom": 42, "magnetic_order": "none"}, "notes_on_the_results": {"notes": ["Its levels in HSE06 aren't settled, since not every run finished soundly.", "Counting from the valence-band top, the study from r²SCAN+rVV10's energies, in the same gap, has (+2/0) at 0.60 eV.", "These further numbers aren't settled. HSE06 has only a state at a charge of 0, and so no level.", "The remaining notes are on the crystal's structure and ground state.", "The crystal's relaxation moved far from the starting structure."]}, "run_times": {"this_property": ["Our DFT code, r²SCAN single point, 2 runs (8 atoms): 22 s (200 k-points) and 46 s (48 k-points) on 4 vCPUs.", "Our DFT code, r²SCAN single point with band energies (8 atoms, 120 k-points, bands at 172 k-points): 19 s on 16 vCPUs (AMD EPYC).", "Our DFT code, r²SCAN single point with band energies (8 atoms, 120 k-points, bands at 5 k-points): 25 s on 4 vCPUs (AMD EPYC).", "Our DFT code, HSE06 single point with band energies (8 atoms, 75 k-points, bands at 2 k-points): 96 s on 16 vCPUs (AMD EPYC).", "Our DFT code, r²SCAN single point with band energies (8 atoms, 5×5×5 k-mesh, bands at 4 k-points): 16 s on 4 vCPUs (AMD EPYC).", "Our DFT code, r²SCAN DFPT Γ-point phonons, permittivity and Born charges with their ground state (8 atoms, 200 k-points, further k-points of its own for the field's response): 2.3 min on 16 vCPUs (AMD EPYC).", "pydefect, finite-size charge corrections, 10 runs: 2 to 4 s each on 4 vCPUs (AMD EPYC), summing to 26 s.", "Its runs, timed or not, include those on the perfect crystal, and the semilocal search for the defect's structures."]}}